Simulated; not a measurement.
{"property": "core-level binding energies and their shifts (XPS)", "surface": "α-cristobalite SiO₂(101) with 4.9 single silanols per nm²", "species": "HCOOH (formic acid), adsorbed whole. No atom of it is within bonding distance of the surface. It donates 1 hydrogen bond and accepts 2 hydrogen bonds.", "structure_from": "r²SCAN+rVV10 in our DFT code relaxed it, after a search with a learned potential. It's the lowest structure found in which the adsorbate stays whole, and its reactions, which may lead lower, weren't searched for. In that functional it lies at -0.86 eV from the clean slab and the free adsorbate.", "series": ["Core levels after adsorption of the carboxylic acids, RCOOH, on α-cristobalite SiO₂(101) with 4.9 single silanols per nm², changing the group R", "Core levels after adsorption of HCOOH on hydroxylated crystalline oxides, changing the oxide", "Core levels after adsorption of HCOOH on hydroxylated SiO₂, changing its form and face", "Core levels after adsorption of HCOOH on the metals, nitrides and oxides that meet in selective deposition, changing the surface", "Core levels after adsorption of HCOOH on α-cristobalite SiO₂(101), changing how the surface is ended"], "slab": "The slab was cut from the bulk crystal, with two sheets of tetrahedra. Its lowest layers are held at the bulk's places, and their cut bonds are capped with H. Its top was annealed with the learned potential PET-MAD-S 1.6, and r²SCAN+rVV10 then chose among several forms. Here its cell has 66 O, 32 Si, 18 H and C in all, on 1.63 nm², which makes 0.61 of the added species per nm².", "definition": "A binding energy is the energy that takes one electron out of that atom's core shell, with the other electrons relaxed and the nuclei held, as in the main line of an X-ray photoelectron spectrum (XPS). It counts from the clean face's vacuum level, with the substrate's own lines held where they are on the clean face, as spectra are aligned in practice. A measured spectrum counts from the sample's Fermi level, and so lies several eV lower, so it's the distances between the lines here, the substrate's included, that compare with one. A shift is this line less the other, so that a positive one is a higher binding energy. Its initial-state part is the change in the depth of the shell's Kohn–Sham level without a hole, and its final-state part is the rest, which is negative where the hole is better screened. Satellites, multiplets and vibrations are left out.", "method": "Plane-wave PAW DFT in VASP 6.6.1, in r²SCAN, HSE06 and PBEsol, all on that one structure, with a cutoff of 450 eV, real-space projectors, Gaussian smearing of 0.05 eV, the Γ point, and the Coulomb kernel cut off across the vacuum. The PAW files are O, Si_GW, H and C. Each energy is the difference of two self-consistent total energies, with and without the hole (ΔSCF). The hole is spherical and has no spin, and the rest of the core is frozen. The runs have no spin. The electron leaves the slab. Our own classical correction turns the thin slab, with a hole in every cell, into a thick solid with one hole. It treats the hole as a charge in a layered dielectric (after Komsa and Pasquarello, Phys. Rev. Lett. 110, 095505, 2013), whose permittivity is the slab's own answer to a field in r²SCAN. With a hole the bands' fillings are held, with few or no empty bands, so VASP's warnings of too few bands and of their order are expected. The energy is minimised until a step gains under 3 meV, or for at most 16 steps (twice, if those still gain over 30), in PBEsol from the ground state's orbitals, and then in each other functional from the last one's. That aims at the state which grows out of the ground state, though where the hole pulls an empty level down, electrons can drift into it. Charges are Bader's, from critic2, and count the hole's own. They're only a rough guide to a shift, since a hole makes its atom's basin swell, and the border between two atoms of one element moves easily. So a species' gain of Bader electrons overstates what the hole draws from the slab, most of all where its atom is bonded to the surface. A bond here is a distance within about 0.4 Å of the sum of two covalent radii.", "scale": "The calculation gives only differences, so each functional is made to match one measured line of each element, which no shift depends on: O 1s at 539.9 eV in H2O gas (as given by Ozaki et al., 2016); C 1s at 290.84 eV in CH4 gas (as given by Wang and Chong, 2025); Si 2p3/2 at 107.1 eV in SiH4 gas (our estimate from the 107.3 eV that Ozaki et al., 2016 give for Si 2p, which we take for the doublet's centre).", "known_errors": "Our lab check was on OH, water and small molecules on oxides, half of them on TiO₂. r²SCAN missed 14 measured shifts between two lines of one element in one sample by 0.30 eV on average, or 11% of their mean size (HSE06 by 0.31 eV and PBEsol by 0.29 eV), and by 1.1 at most, and had the right sign in 14 of the 14 of 0.2 eV or more. It missed 4 distances between lines of unlike elements by 0.34 eV on average, or 0.16% (HSE06 by 0.26 eV and PBEsol by 0.53 eV), and by 0.5 at most. That met our own marks. It had no case like this one, with such a species on this sort of substrate, so these values' errors may be larger. On the molecules by which we chose the PAW files, r²SCAN's shifts differed on average from those of all-electron PySCF, whose whole core relaxes, by 0.03 eV for O (2%; 8 molecules; 0.05 eV in the final-state part alone), 0.05 eV for C (1%; 10 molecules; 0.03 eV in the final-state part alone) and 0.18 eV for Si (7%; 6 molecules; 0.11 eV in the final-state part alone). In tests on a few insulators and semiconductors, a line moved by 0.03 eV on average and 0.16 at most with the holes twice as far apart, at the same coverage (21 holes, in PBEsol); by 0.03 eV on average and 0.10 at most with a thicker slab (9 holes, in PBEsol); by 0.01 eV on average and 0.08 at most with a finer k-mesh (15 holes, in PBEsol); by 0.03 eV on average and 0.13 at most with a cutoff of 600 eV and exact projectors (9 holes, in r²SCAN). Between our thin slabs of one compound, the distance of the substrate's own lines from each other varies by up to about 0.4 eV (0.7 in SrTiO₃). No shift of a surface species from a free molecule was checked against measurements, and such a one also has the error of the face's vacuum level. The lines are for this coverage, and include the field of the species in the other cells. In three PBEsol tests outside metals, a quarter of the coverage moved a line by 0.14 to 0.37 eV, or 14 to 27% of the species' change to the vacuum level. A line also depends on its structure: bonds 0.02 Å shorter moved one molecule's Hf 4f by 0.22 eV.", "substrate": {"about": "Its own lines are of a hole on one atom near the clean slab's middle, which is only 4 Å under its outermost atoms, moved by their initial-state shifts to the mean of that element's atoms there.", "binding_energy_eV": {"Si 2p3/2": {"r²SCAN": 108.64, "HSE06": 108.69, "PBEsol": 108.4}, "O 1s": {"r²SCAN": 537.97, "HSE06": 537.95, "PBEsol": 537.94}}, "electronic_permittivity_in_the_slab's_middle_in_r²SCAN": 2.2, "change_of_the_vacuum_level_from_the_clean_face's_in_r²SCAN_eV": -0.19}, "lines": [{"line": "O 1s", "atom": "O1", "which_is": "O in HCOOH (which has no bond to the surface), bonded to C", "atoms_like_it_with_itself": 1, "bond_lengths_ang": {"C": [1.22]}, "hydrogen_bonds": ["accepted from O, 1.74 Å from the H", "accepted from O, 1.89 Å from the H"], "height_over_the_clean_face's_outermost_heavy_atom_ang": 1.2, "binding_energy_eV": {"r²SCAN": 538.73, "HSE06": 538.71, "PBEsol": 538.78}, "shifts": [{"from": "the substrate's own line", "eV": {"r²SCAN": 0.76, "HSE06": 0.76, "PBEsol": 0.83}, "initial-state_part_in_r²SCAN_eV": 0.44, "final-state_part_in_r²SCAN_eV": 0.32}, {"from": "free HCOOH's O bonded to C", "eV": {"r²SCAN": -0.15, "HSE06": -0.17, "PBEsol": -0.19}, "initial-state_part_in_r²SCAN_eV": 0.92, "final-state_part_in_r²SCAN_eV": -1.07}], "in_r²SCAN": {"bader_charge_without_and_with_the_hole_e": [-1.23, -0.68], "species'_gain_of_bader_electrons_with_the_hole": 0.1, "correction_for_the_hole's_images_already_included_eV": 2.21}}, {"line": "C 1s", "atom": "C2", "which_is": "C in HCOOH (which has no bond to the surface), bonded to H and 2 O", "atoms_like_it_with_itself": 1, "bond_lengths_ang": {"H": [1.1], "O": [1.22, 1.3]}, "height_over_the_clean_face's_outermost_heavy_atom_ang": 1.7, "doubt": "Its energy was slow to settle, probably as electrons drifted into a level that the hole pulls down. So every functional's value may include some or all of that transfer, and a measured line may be split, or lie higher. ", "binding_energy_eV": {"r²SCAN": 295.54, "HSE06": 295.77, "PBEsol": 295.33}, "shifts": [{"from": "free HCOOH's C bonded to H and 2 O", "eV": {"r²SCAN": -0.19, "HSE06": -0.14, "PBEsol": -0.26}, "initial-state_part_in_r²SCAN_eV": 0.86, "final-state_part_in_r²SCAN_eV": -1.05}], "in_r²SCAN": {"bader_charge_without_and_with_the_hole_e": [1.67, 0.53], "species'_gain_of_bader_electrons_with_the_hole": 0.13, "correction_for_the_hole's_images_already_included_eV": 2.22}}, {"line": "O 1s", "atom": "O3", "which_is": "O in HCOOH (which has no bond to the surface), bonded to H and C", "atoms_like_it_with_itself": 1, "bond_lengths_ang": {"H": [1.0], "C": [1.3]}, "hydrogen_bonds": ["donated to O, 1.63 Å from the H"], "height_over_the_clean_face's_outermost_heavy_atom_ang": 1.6, "binding_energy_eV": {"r²SCAN": 539.94, "HSE06": 539.94, "PBEsol": 539.9}, "shifts": [{"from": "the substrate's own line", "eV": {"r²SCAN": 1.97, "HSE06": 1.99, "PBEsol": 1.96}, "initial-state_part_in_r²SCAN_eV": 1.42, "final-state_part_in_r²SCAN_eV": 0.55}, {"from": "free HCOOH's O bonded to H and C", "eV": {"r²SCAN": -0.81, "HSE06": -0.81, "PBEsol": -0.87}, "initial-state_part_in_r²SCAN_eV": 0.29, "final-state_part_in_r²SCAN_eV": -1.1}], "in_r²SCAN": {"bader_charge_without_and_with_the_hole_e": [-1.22, -0.71], "species'_gain_of_bader_electrons_with_the_hole": 0.11, "correction_for_the_hole's_images_already_included_eV": 2.21}}], "agreement_of_the_functionals": {"shifts_whose_sign_they_agree_on": 5, "shifts_whose_sign_they_disagree_on": 0, "their_mean_span": "0.06 eV, or 8% of the shifts' mean size"}, "clean_face's_top_atoms'_binding_energies_in_r²SCAN_eV": ["O bonded to H and Si, 0.3 Å deep: 538.52", "O bonded to 2 Si, 1.3 Å deep: 538.13", "O bonded to 2 Si, 1.9 Å deep: 538.04", "O bonded to 2 Si, 2.9 Å deep: 537.98"], "structure": {"about": "In Å, with z along the outward normal. The atoms with lines are numbered, and the rest of the species and the slab's nearest atoms follow.", "cell_ang": [[12.857, 0.0, 0.0], [-2.052, 12.692, 0.0], [0.0, 0.0, 21.0]], "atoms": ["O1 0.00 0.00 0.00", "C2 -0.26 -1.08 0.51", "O3 0.44 -2.17 0.39", "H 1.21 -2.03 -0.25", "H -1.15 -1.24 1.13", "O 2.32 -1.97 -1.44", "H -1.17 0.97 -0.84", "H 1.40 1.00 -0.79", "H 3.24 -1.79 -1.21", "O -1.67 1.42 -1.55", "O 2.08 1.64 -1.05", "Si 2.04 -2.56 -2.96", "O 0.48 -2.88 -3.12", "O -0.91 -0.73 -2.98", "Si -1.76 0.65 -2.98"]}, "run_times": ["the ground state of a slab in VASP, in PBEsol and then r²SCAN and then HSE06, with its answer to a field (117 atoms): 1,436 s on 16 vCPUs (AMD EPYC).", "a core hole of a slab in VASP, in PBEsol and then r²SCAN and then HSE06, 3 runs (117 atoms): 543 to 790 s each on 16 vCPUs (AMD EPYC)."]}